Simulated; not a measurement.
{"formula": "KNdTe2", "space_group": "R-3m", "property": "electric field gradients and quadrupole couplings", "method": {"name": "r²SCAN+rVV10", "program": "our DFT code", "known_error": "In our tests on 74 crystals, 83 quadrupole couplings of various elements lay typically 10% from the measured ones, and within 25% four times in five, though small ones can be far off."}, "notes": ["The gradients are for atoms at rest. Vzz is the tensor's principal value of largest size. A coupling is the size of eQVzz/h, for the isotope's tabulated quadrupole moment Q (Stone, IAEA, INDC(NDS)-0833, 2021).", "Spin–orbit coupling is left out, which can move the gradients at and beside Te. In our tests it moved some heavy elements' by next to nothing, and Bi's in Bi₂Se₃ by over half.", "Any hyperfine field from the 4f moments of Nd is left out.", "The remaining notes are on the crystal's structure and ground state.", "Nd is calculated as trivalent, with its 4f electrons held in the core, so their moment and levels are left out. Its PAW file is pslibrary's, regenerated with an added f projector that was set by agreement with VASP.", "The gap in r²SCAN+rVV10 is typically 20 to 30% too narrow, by our tests.", "With spin–orbit coupling a gap in r²SCAN+rVV10 is usually too narrow, so it needn't be nearer the real one than the gap without.", "The ground state's values with spin–orbit coupling are our DFT code's without it, plus the changes that VASP finds in r²SCAN, since our DFT code can't add it with our PAW files that hold 4f electrons in the core."], "caution": "The crystal's structure or ground state is in some doubt; see the notes after the results.", "values": {"sites": {"K": {"Vzz_1e21_V_per_m2": -0.67, "asymmetry": 0.0, "Vzz_axis": "along c", "isotope": "39K", "quadrupole_coupling_size_MHz": 0.981, "highest_NQR_line_MHz": 0.49}, "Nd": {"Vzz_1e21_V_per_m2": null}, "Te": {"Vzz_1e21_V_per_m2": -0.068, "asymmetry": 0.0}}}, "structure": {"cell": {"a": 4.583, "c": 24.335}, "sites": [["K", "3a", 0, 0, 0], ["Nd", "3b", 0, 0, 0.5], ["Te", "6c", 0, 0, 0.2395]], "relaxed_in": "r²SCAN+rVV10", "starting_structure": "a measured one from the Crystallography Open Database"}, "ground_state": {"method": "r²SCAN+rVV10", "program": "our DFT code", "energy_above_hull_meV_per_atom": 0, "magnetic_order_without_4f_moments": "none"}, "notes_on_the_results": {"notes": ["In 10²¹ V/m², Vzz comes out as +0.34 (asymmetry 0.00) at Nd. That isn't given as a value, since the 4f electrons are frozen as a round shell, which leaves out their own gradient.", "The remaining notes are on the crystal's structure and ground state.", "The ground state's band edges weren't searched for again with spin–orbit coupling, so its gap with that may be too wide."]}, "run_times": {"this_property": ["Our DFT code, r²SCAN+rVV10 single point with electric field gradients (4 atoms, 256 k-points): 9 s on 4 vCPUs (AMD EPYC)."]}}